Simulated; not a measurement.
{"formula": "CaCo2Ge2", "space_group": "I4/mmm", "property": "surface energy and work function", "of": {"face": "(1 0 1)", "termination": "half a plane of Ca, with Co at 0.92 Å beneath it as cut"}, "method": {"name": "r²SCAN on a slab", "program": "dft", "known_error": "In our r²SCAN tests on four faces of Fe and Ni, work functions were 0.25 to 1.0 eV too low, and Fe's mean surface energy matched measurement; other magnets' are untested."}, "notes": ["Those differ slightly, which adds to the error of any difference between the runs, and can by itself fail a check.", "The slab was started in the crystal's magnetic order, and no other was tried at the face.", "The surface stress is rough: in our test on one face of a metal, it went from 0.8 to 1.9 N/m with the mesh and the thickness.", "The moments are sizes, for each element's outermost atoms, however deep those lie. Each is within a sphere whose radius is about 0.4 of its atom's shortest bond, so a change in that bond at the face changes the value by that alone.", "The cut leaves half of one plane on each side, and a face that ends in a whole plane can have very different values.", "The cut breaks 18.4 Ca–Co (3.24 Å), 18.4 Ca–Ge (3.10 Å), 9.2 Co–Co (2.79 Å) and 9.2 Co–Ge (2.32 Å) bonds per nm², for the two new faces together.", "The slab is bare and stoichiometric. A learned potential (PET-OMat) chose its cut and starting positions, from which r²SCAN relaxed it. A reconstruction may have been missed, and no other thickness was tried."], "caution": "The crystal's structure or ground state is in some doubt; see the notes after the results.", "structure": {"cell": {"a": 3.946, "c": 10.279}, "sites": [["Ca", "2a", 0, 0, 0], ["Co", "4d", 0, 0.5, 0.25], ["Ge", "4e", 0, 0, 0.368]], "relaxed_in": "r²SCAN", "starting_structure": "a calculated one from the Materials Project", "slab": {"atoms": 30, "thickness_A": 11.1, "surface_cell": {"a": 3.95, "b": 11.01, "gamma": 90.0}}}, "values": {"surface_energy_J_per_m2": 1.55, "work_function_eV": 3.25, "tensile_surface_stress_averaged_over_directions_N_per_m": -0.4, "outer_atoms_move_out_from_slab_middle_A": {"Ca": -0.17}, "moment_within_spheres_of_topmost_atoms_μB": {"Co": {"least": 1.22, "greatest": 1.7}}, "their_moment_within_spheres_in_the_crystal_μB": {"Co": 0.55}}, "ground_state": {"method": "r²SCAN", "program": "dft", "energy_above_hull_meV_per_atom": 0, "magnetic_order": "antiferromagnetic", "kind_of_order_is_decided_in_this_method": false}, "notes_on_the_results": {"notes": ["Another cut of this face gives 1.56 J/m².", "The remaining notes are on the crystal's structure and ground state.", "The magnetic order is undecided, since the lowest states are too close to rank with confidence. DFT often gives a metal weak moments that the real one lacks, so this one's may not be real."]}, "run_times": {"this_property": ["The learned potential PET-OMat, first guess at the structure, which DFT may not use (10 atoms): 8 s on 4 vCPUs (Intel Xeon).", "The learned potential PET-OMat, screening and relaxations of candidate slabs, 3 runs (at most 96 atoms): from 41 s (1 face) to 2.6 min (12 faces) on 16 vCPUs (AMD EPYC), summing to 4.6 min.", "r²SCAN relaxation in a fixed cell, 2 runs (spin-polarised, cell with vacuum): 2.8 min (10 atoms, 100 k-points, 4 steps) and 2.8 min (20 atoms, 49 k-points, 5 steps) on 4 vCPUs (Intel Xeon).", "r²SCAN relaxation in a fixed cell, 2 runs (spin-polarised, cell with vacuum): 90 s (40 atoms, 30 k-points, 5 steps) and 5.2 min (30 atoms, 40 k-points, 7 steps) on 16 vCPUs (AMD EPYC).", "r²SCAN single point, 5 runs (spin-polarised): from 39 s (10 atoms, 1,372 k-points) to 3.5 min (20 atoms, 100 k-points, cell with vacuum) on 4 vCPUs, summing to 9.0 min.", "r²SCAN single point, 3 runs (spin-polarised): from 35 s (10 atoms, 1,260 k-points) to 3.4 min (30 atoms, 70 k-points, cell with vacuum) on 16 vCPUs (AMD EPYC), summing to 5.5 min.", "r²SCAN single point (40 atoms, 56 k-points, spin-polarised, cell with vacuum): 8 s on one H100 GPU.", "r²SCAN relaxation in a fixed cell, with its SCF unconverged (30 atoms, 40 k-points, spin-polarised, cell with vacuum): 12 min on 16 vCPUs (AMD EPYC).", "r²SCAN relaxation in a fixed cell (30 atoms, 40 k-points, spin-polarised, cell with vacuum, 5 steps): 41 min on 32 vCPUs (AMD EPYC).", "Together these used 30 vCPU-hours and 8 s of an H100.", "These runs were for 5 cuts of its faces together."]}}